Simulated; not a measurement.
{"property": "capture of carriers at a defect's level", "host": "rutile GeO₂", "formula": "GeO2", "space_group": "P4_2/mnm", "defect": "Ag on a site of Ge", "symbol": "Ag_Ge", "level": "(0/-1)", "series": ["Capture at the levels of Ag_Ge in rutile GeO₂", "Capture at the (0/-1) level of Ag_Ge in rutile GeO₂, alone and with a neighbouring defect", "Capture at the (0/-1) level of defects on a site of Ge in rutile GeO₂", "Capture at the (0/-1) level of Ag on a cation's site, in several hosts"], "method": "Every value is calculated by DFT, and not measured, in our plane-wave PAW DFT code. Each is under its method's name: the screened hybrid HSE06; DD-r²SCAN, which is r²SCAN with a share of 1/ε∞ = 0.249 of unscreened exact exchange; the middle-range hybrid HISS; or plain r²SCAN, whose gap is too narrow. The cell has 144 sites, on r²SCAN's lattice, with one mean-value k-point and smooth cutoffs centred on 510 eV (HSE06 and HISS) and 540 eV (DD-r²SCAN and r²SCAN). Each charge's start came from a search of many sites, shapes and spins in r²SCAN and HSE06. HSE06 relaxed those starts. To find two states that a downhill path joins, one charge's structure is then given the other charge and relaxed. Each method relaxed both states at those spins, and followed each along the line through the minima, with closed shells kept unpolarised. Lower electronic states were searched for at both minima's structures, and not at the other points. The points take a looser SCF tolerance than the default, which moved a test's energy by under 0.2 meV. Where the carrier leaves its orbital on the defect, the difference of the two curves is extended as a straight line. Levels have Kumagai and Oba's correction (Phys. Rev. B 89, 195205), and count from that method's own band edges. The ions beyond the cell are added, as a second vibration that a point charge displaces, to the relaxation energies, Huang–Rhys factors, light, barriers and cross-sections. Cross-sections follow Alkauskas, Yan and Van de Walle (Phys. Rev. B 90, 075202), on each method's anharmonic curves. All take HSE06's electron–phonon coupling with the bands within 26 meV of the edge, uncorrected for the cell's charge, and a point charge's Sommerfeld factor at HSE06's harmonic mean mass. That analysis is by our own code. There is no spin–orbit coupling, dispersion term, vibrational entropy or narrowing of the gap by vibrations.", "lab_check": {"result": "This kind missed most of the marks that were set before it was compared with measurements. Only its levels passed. The figures are HSE06's, mostly for Si, Ge and GaN, and no gate oxide or silicon nitride was checked.", "levels": "Passed in HSE06 and DD-r²SCAN, and missed in the other two. 55 of 57 were found, and missed by 0.13 eV on average (10% of the gap), and by up to 0.67. DD-r²SCAN's missed by 0.13, HISS's by 0.18 and r²SCAN's by 0.28. Differences within a host missed by 0.14 eV, which is 90% of their mean size, though those over 0.2 eV had the right sign in 93% of pairs. The only three in oxides (Ga₂O₃ and ZnO) were all about 0.4 eV too shallow (34 to 71% of their depth). HSE06's gaps of GaN and AlN are 8% too narrow, and the other hybrids' 5 to 16% too wide. Oxides' gaps may be further off.", "relaxation_energies": "Missed. 20 were too large by 0.17 eV on average (53% of the measured mean), as an offset and not a factor, and the other hybrids' were larger still. In GaN about 0.07 eV of that comes from how the measured ones are defined. Changes within a host were good to 28%, and those over 0.1 eV had the right sign in 96% of pairs. Ten phonon energies were 37% too low, largely as they leave out the ions beyond the cell.", "light": "Missed. All 16 energies were too low, by 0.45 eV on average (17%; DD-r²SCAN's missed by 12% and HISS's by 11%) and by up to 1.3 in ZnO, though changes over 0.2 eV within a host all had the right sign. Ten widths in GaN were within 11% on average, but their order was unreliable.", "cross_sections": "Missed badly. 30 of 44 got a value. The 16 that release under three times their relaxation energy were off by a median factor of 10, and by up to 10⁵. The other 14 were off by a median factor of about 6,000, and by up to 10¹⁰ or more, nearly all too low, as were all 7 at attractive centres.", "barriers": "Missed. The cross-sections' own had a value for only 11, which missed by 0.02 eV on average, or as much as their size. Of the 16 classical barriers on the curves, 8 were under 0.1 eV, and the rest were 0.12 to 2.3 eV. So a high barrier or a small cross-section here doesn't show that the real capture is slow."}, "known_error": "A random sample, of 69 levels of 25 defects, was repeated in HSE06 in a cell about twice as large, at one k-point. In gaps over 2 eV the levels moved by 0.3% of the gap on average, the relaxation energies by 1.5% of their mean and the barriers by 5% of theirs. In narrower gaps those were 1.3%, 7% and 27%, the last mostly in a few cases. Cross-sections typically moved under twofold, but at worst by over 10⁵ (in Ge). By the later, fuller set of those repeats, about one in nine distances between the minima, and one in seven Huang–Rhys factors, moved by 10% or more. Searching 26 crossings in all coordinates changed their barriers by about 20% of their mean, and lowered 5 by over 0.1 eV. In a small cell, VASP's HSE06 repeated 172 sums of the two relaxation energies to 0.3% of their mean in the wider gaps, and to 0.5% in the narrower. In one more it ended in another electronic state, and was 55% higher. A barrier that rests on an extended curve is rough. Searching 47 defects again, with three times the random moves, found a state that was over 0.1 eV lower at 5 of their 154 stable charges (3%), all in oxides.", "definitions": "Q is the mass-weighted distance along the straight line from the higher charge's minimum (x = 0) to the lower's (x = 1). A charge's relaxation energy is its energy at the other's structure above its own minimum. Its phonon energy is from the cell's curvature along Q about that minimum, and its Huang–Rhys factor counts the phonons in its relaxation. A barrier on the curves is the least classical energy at which the two states meet, with the carrier at its band's edge. Tunnelling or a crossing off the line can make a real activation energy far lower, and a repulsive centre's field adds to it. Marcus's is (released − λ)²/4λ, for the mean relaxation energy λ, where the two are within twofold. A capture is inverted if it releases more than the final charge's relaxation energy. Light's energies are vertical ones, between the level and that band's edge. They're given where they lie in the gap and both charges keep the carrier on the defect, and don't show that it glows. A width is at half height, for a Gaussian. It takes one vibration along the line for all those in the cell, and so is narrower than they would give wherever soft and stiff ones both take part. A cross-section is for direct capture by many phonons alone, into one final structure, and is the coefficient over √(3kT/m), with the density-of-states mass. It leaves out capture through excited or hydrogen-like states, other vibrations, Auger capture and light, so a real one can be far larger. The carrier is taken to be in its band, though many oxides trap holes by themselves. A host's atom between the sites, with an empty site beside it, has sometimes just swung aside by about 1 Å, with its bonds whole. A small v is a vacancy.", "band_gap_eV": {"HSE06": 3.77, "DD-r²SCAN": 5.0, "HISS": 5.04, "r²SCAN": 2.5}, "level_above_valence_band_eV": {"HSE06": 1.46, "DD-r²SCAN": 1.79, "HISS": 1.76, "r²SCAN": 0.88}, "distance_between_the_minima_u½Å": {"HSE06": 1.1, "DD-r²SCAN": 1.12, "HISS": 1.15, "r²SCAN": 1.02}, "longest_move_of_an_atom_Å": {"HSE06": 0.09, "DD-r²SCAN": 0.09, "HISS": 0.1, "r²SCAN": 0.08}, "part_of_each_relaxation_energy_from_ions_beyond_the_cell_eV": 0.32, "states": [{"charge": 0, "net_spin_μB": 1, "structure_in_HSE06": "One Ag lies on a 6-fold site of Ge, with 6 O at 1.97 to 2.05 Å.", "relaxation_energy_eV": {"HSE06": 0.88, "DD-r²SCAN": 0.91, "HISS": 0.98, "r²SCAN": 0.74}, "phonon_energy_meV": {"HSE06": 64, "DD-r²SCAN": 65, "HISS": 67, "r²SCAN": 60}, "Huang_Rhys_factor": {"HSE06": 12.0, "DD-r²SCAN": 13.0, "HISS": 13.0, "r²SCAN": 10.0}}, {"charge": -1, "net_spin_μB": 2, "structure_in_HSE06": "One Ag lies on a 6-fold site of Ge, with 6 O at 2.04 to 2.06 Å.", "relaxation_energy_eV": {"HSE06": 0.97, "DD-r²SCAN": 1.01, "HISS": 1.08, "r²SCAN": 0.84}, "phonon_energy_meV": {"HSE06": 65, "DD-r²SCAN": 66, "HISS": 68, "r²SCAN": 63}, "Huang_Rhys_factor": {"HSE06": 14.0, "DD-r²SCAN": 14.0, "HISS": 15.0, "r²SCAN": 12.0}}], "electron_capture": {"reaction": "Ag_Ge(0) + e⁻ → Ag_Ge(-1)", "centre": "neutral", "energy_released_eV": {"HSE06": 2.32, "DD-r²SCAN": 3.21, "HISS": 3.28, "r²SCAN": 1.63}, "Marcus's_barrier_eV": {"HSE06": 0.52, "DD-r²SCAN": 1.31, "HISS": 1.23, "r²SCAN": 0.22}, "emitted_light_eV": {"HSE06": 1.34, "DD-r²SCAN": 2.2, "HISS": 2.2, "r²SCAN": 0.79}, "its_width_at_0_K_eV": {"HSE06": 0.65, "DD-r²SCAN": 0.67, "HISS": 0.69, "r²SCAN": 0.61}, "absorbed_light_that_frees_the_carrier_eV": {"HSE06": 3.2, "DD-r²SCAN": 4.12, "HISS": 4.26, "r²SCAN": 2.37}, "doubts_on_the_cross_section": "The coupling along the line is very weak, as it is where symmetry forbids it, so other vibrations, or a band just past the edge, may carry the capture.", "direct_multiphonon_cross_section_at_300_K_cm²": {"HSE06": 3.8e-23, "DD-r²SCAN": "under 1e-24", "HISS": "under 1e-24", "r²SCAN": 2.1e-21}, "in_HSE06": {"coupling_eV_per_u½Å": 0.0002, "coupling_taken_at": "Ag_Ge(-1)", "Sommerfeld_factor_at_300_K": 1.0, "coefficient_at_300_K_cm³_per_s": 8.6e-16, "cross_section_cm²": {"150 K": 3e-23, "450 K": 7.7e-23}, "its_activation_energy_near_300_K_eV": 0.03}}, "hole_capture": {"reaction": "Ag_Ge(-1) + h⁺ → Ag_Ge(0)", "centre": "attractive", "energy_released_eV": {"HSE06": 1.46, "DD-r²SCAN": 1.79, "HISS": 1.76, "r²SCAN": 0.88}, "barrier_rests_on_an_extended_curve_in": "HSE06, DD-r²SCAN, HISS and r²SCAN", "barrier_on_the_curves_eV": {"r²SCAN": 0.01}, "Marcus's_barrier_eV": {"HSE06": 0.08, "DD-r²SCAN": 0.18, "HISS": 0.13, "r²SCAN": 0.0}, "emitted_light_eV": {"HSE06": 0.58, "DD-r²SCAN": 0.88, "HISS": 0.78, "r²SCAN": 0.14}, "its_width_at_0_K_eV": {"DD-r²SCAN": 0.59, "HISS": 0.61}, "absorbed_light_that_frees_the_carrier_eV": {"HSE06": 2.43, "DD-r²SCAN": 2.8, "HISS": 2.84, "r²SCAN": 1.71}, "doubts_on_the_cross_section": "The coupling along the line is very weak, as it is where symmetry forbids it, so other vibrations, or a band just past the edge, may carry the capture. With the coupling at Ag_Ge(-1) instead, HSE06 gives 4.1e-22 cm². An attractive centre often captures much faster through its hydrogen-like states.", "direct_multiphonon_cross_section_at_300_K_cm²": {"HSE06": 5.4e-19, "DD-r²SCAN": 6.2e-20, "HISS": 1.8e-19, "r²SCAN": 2.8e-18}, "its_range_among_the_hybrids_in_decades": 0.9, "in_HSE06": {"coupling_eV_per_u½Å": 0.0003, "coupling_taken_at": "Ag_Ge(0)", "Sommerfeld_factor_at_300_K": 14.0, "coefficient_at_300_K_cm³_per_s": 5.5e-12, "cross_section_cm²": {"150 K": 9.1e-19, "450 K": 4.6e-19}, "its_activation_energy_near_300_K_eV": -0.01}}, "agreement_between_methods": {"the_level_lies": {"in the gap's lower half": "HSE06, DD-r²SCAN, HISS and r²SCAN"}, "the_lower_barrier_on_the_curves_is": {"the hole's": "HSE06, DD-r²SCAN, HISS and r²SCAN"}, "the_electron's_capture_is": {"inverted": "HSE06, DD-r²SCAN, HISS and r²SCAN"}, "the_hole's_capture_is": {"inverted": "HSE06, DD-r²SCAN, HISS and r²SCAN"}, "range_of_λ_among_the_hybrids_as_percent_of_its_mean": 11}, "atoms_in_HSE06": {"orbital_that_takes_the_carrier": "By Löwdin's projections at x = 0.5 and one k-point, which can make like atoms differ, it has 33% on Ag1 (mostly d), 14% on O1 (mostly p), 14% on O2 (mostly p), 14% on O3 (mostly p) and 14% on O4 (mostly p), and 1% on the half of the atoms that is furthest from the defect.", "bonds_and_near_distances_that_change_most_Å_from_0_to_-1": ["O1–Ag1 1.966 → 2.055", "O2–Ag1 1.966 → 2.055", "O3–Ag1 1.967 → 2.055", "O4–Ag1 1.967 → 2.055", "Ge1–O1 1.907 → 1.840", "O2–Ge2 1.907 → 1.840"], "columns": "atom | place at x = 0, in Å from the defect's middle | move to x = 1, in Å | moments at x = 0 and 1, in μB | Bader charges likewise", "nearest_atoms": ["Ag1 | 0.00 0.00 0.00 | 0.00 0.00 0.00 | 0.41 0.94 | 1.59 1.44", "O1 | -0.88 -0.88 -1.53 | -0.03 -0.03 -0.08 | 0.04 0.16 | -1.13 -1.23", "O2 | 0.88 0.88 1.53 | 0.03 0.03 0.08 | 0.04 0.16 | -1.13 -1.23", "O3 | 0.88 0.88 -1.53 | 0.03 0.03 -0.08 | 0.04 0.16 | -1.13 -1.23", "O4 | -0.88 -0.88 1.53 | -0.03 -0.03 0.08 | 0.04 0.16 | -1.13 -1.23", "O5 | -1.45 1.45 0.00 | 0.01 -0.01 0.00 | 0.17 0.13 | -1.20 -1.23", "O6 | 1.45 -1.45 0.00 | -0.01 0.01 0.00 | 0.17 0.13 | -1.20 -1.23", "Ge1 | -2.22 -2.22 -1.44 | 0.02 0.02 -0.01 | 0.00 0.01 | 2.63 2.64", "Ge2 | 2.22 2.22 1.44 | -0.02 -0.02 0.01 | 0.00 0.01 | 2.63 2.63"]}, "curves_in_HSE06": {"columns": "x | Q in u½Å | the cell's energy in eV above its own minimum, of Ag_Ge(0) | of Ag_Ge(-1). Brackets mark a point that the curve leaves out, as one charge's electrons are changing their state there or before it, and a dash one that wasn't obtained.", "points": ["-1.94 | -2.13 | 2.619 | (5.654)", "-1.45 | -1.60 | 1.416 | 4.230", "-0.98 | -1.07 | 0.614 | 2.670", "-0.49 | -0.54 | 0.149 | 1.480", "0.00 | 0.00 | 0.000 | 0.650", "0.25 | 0.28 | 0.037 | 0.361", "0.50 | 0.55 | 0.144 | 0.159", "0.75 | 0.83 | 0.319 | 0.039", "1.00 | 1.10 | 0.556 | 0.000", "1.47 | 1.62 | (1.087) | 0.135", "2.00 | 2.20 | – | 0.591", "2.55 | 2.81 | – | 1.390", "3.14 | 3.46 | – | 2.588"]}, "host_crystal": {"primitive_cell_Å": ["0.0000 0.0000 2.8701", "4.4116 0.0000 0.0000", "0.0000 4.4116 0.0000"], "supercell_matrix": [[3, 0, 2], [-3, 2, 0], [-3, 0, 2]], "nearest_image_Å": 12.3, "means_over_directions_in_r²SCAN": {"optical_permittivity": 4.02, "static_permittivity": 13.1, "mean_longitudinal_optical_phonon_meV": 91}, "masses_of_one_band_and_valley_in_HSE06": {"electron": {"density_of_states": 0.27, "harmonic_mean": 0.27}, "hole": {"density_of_states": 1.3, "harmonic_mean": 1.3}}}, "run_times": ["HSE06 relaxation and search for lower electronic states in our DFT code, 3 runs (144 atoms): 20 to 30 s each on one H100.", "HSE06 in our DFT code: both charges' relaxations, the points of both curves, and the searches for lower electronic states (144 atoms): 163 s on one H100.", "HSE06 relaxation of the perfect supercell, and band edges in the primitive cell, in our DFT code (144 atoms): 15 s on one H100.", "HSE06 electron–phonon couplings with the band edges in our DFT code (144 atoms): 133 s on one H100.", "DD-r²SCAN in our DFT code: both charges' relaxations, the points of both curves, and the searches for lower electronic states (144 atoms): 237 s on one H100.", "DD-r²SCAN relaxation of the perfect supercell, and band edges in the primitive cell, in our DFT code (144 atoms): 16 s on one H100.", "HISS in our DFT code: both charges' relaxations, the points of both curves, and the searches for lower electronic states (144 atoms): 251 s on one H100.", "HISS relaxation of the perfect supercell, and band edges in the primitive cell, in our DFT code (144 atoms): 26 s on one H100.", "r²SCAN in our DFT code: both charges' relaxations, the points of both curves, and the searches for lower electronic states (144 atoms): 666 s on 32 vCPUs (Intel Xeon 6975P-C).", "r²SCAN relaxation of the perfect supercell, and band edges in the primitive cell, in our DFT code (144 atoms): 33 s on 32 vCPUs (Intel Xeon)."]}